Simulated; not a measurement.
{"material": "amorphous Co₇₉Hf₁₆Ta₅", "nominal_atomic_percent": {"Co": 79.0, "Hf": 16.0, "Ta": 5.0}, "how_its_cells_were_made": "The learned potential PET-OMat-S 1.0 cooled 4 melts of about 100 atoms (starting temperature 1900 to 2100 K) at 15 to 16 K/ps, with its pressure corrected to DFT's, to 45% of their starting temperature, and then to 300 K in a few ps. VASP, in r²SCAN at one k-point, with collinear spin from a ferromagnetic start, then relaxed each glass's atoms and volume at 0 K. So fast a quench leaves more disorder than a real glass has, and the composition may really crystallise or unmix.", "cell": "Number 3 of 4. One cell's values scatter about the glass's.", "atoms_in_the_cell": {"Co": 79, "Hf": 16, "Ta": 5}, "structure": {"method": "A learned potential's quench, relaxed in r²SCAN by VASP.", "cubic_cell_side_angstrom": 10.835, "positions_angstrom": {"Co": [[4.84, 10.08, 3.64], [4.28, 7.8, 2.0], [8.28, 9.11, 10.07], [5.99, 3.68, 1.28], [9.1, 2.5, 8.97], [1.8, 4.74, 9.91], [9.93, 9.75, 3.95], [2.94, 3.92, 4.21], [9.77, 0.87, 1.98], [3.06, 6.3, 0.47], [5.56, 0.62, 7.72], [6.1, 9.67, 5.77], [5.42, 5.08, 4.88], [3.75, 2.73, 1.8], [3.8, 1.52, 3.86], [2.06, 7.45, 9.35], [7.56, 0.55, 9.15], [1.14, 0.06, 0.44], [6.02, 9.69, 9.86], [8.41, 4.99, 8.9], [1.7, 4.29, 1.42], [1.75, 6.25, 2.81], [5.46, 3.21, 3.58], [8.6, 7.67, 3.13], [2.54, 8.61, 3.11], [3.61, 10.37, 10.13], [10.74, 6.24, 9.23], [9.01, 7.52, 8.59], [0.01, 2.52, 0.19], [3.15, 1.0, 7.87], [5.43, 9.88, 1.3], [0.76, 10.11, 2.5], [9.26, 7.07, 0.33], [2.01, 1.76, 5.52], [7.3, 6.71, 7.36], [0.67, 3.65, 6.03], [9.01, 3.3, 6.79], [7.74, 5.35, 0.38], [0.68, 4.22, 3.7], [10.16, 6.37, 4.22], [5.45, 5.97, 0.43], [9.31, 4.13, 4.43], [6.18, 4.7, 7.14], [6.69, 7.23, 9.5], [0.08, 7.9, 2.28], [7.73, 2.32, 3.18], [3.54, 5.09, 6.38], [10.78, 8.57, 10.27], [2.13, 10.66, 4.26], [3.73, 8.8, 5.2], [0.02, 3.9, 8.54], [2.07, 8.56, 0.72], [2.67, 7.39, 6.8], [6.09, 1.11, 4.74], [7.49, 10.83, 0.75], [4.42, 3.31, 8.65], [7.68, 5.91, 5.27], [2.05, 10.0, 6.54], [5.74, 1.28, 2.22], [10.0, 5.57, 2.06], [10.6, 10.23, 6.1], [9.92, 3.29, 2.23], [6.27, 4.29, 9.73], [3.99, 4.12, 10.81], [9.55, 9.75, 8.05], [7.14, 9.18, 7.83], [5.19, 6.99, 6.42], [9.33, 9.41, 1.41], [1.58, 5.57, 7.69], [7.25, 3.3, 5.32], [4.07, 0.17, 5.82], [3.46, 6.62, 4.49], [4.44, 8.12, 10.5], [2.36, 3.33, 7.67], [1.48, 5.73, 5.3], [6.93, 2.68, 8.12], [0.42, 8.03, 7.56], [10.04, 4.6, 10.73], [0.79, 6.49, 0.51]], "Hf": [[0.31, 1.5, 7.56], [6.0, 7.59, 4.04], [8.01, 0.7, 6.55], [5.32, 1.47, 10.38], [7.58, 10.36, 3.35], [8.64, 8.4, 5.76], [4.32, 9.11, 7.89], [8.08, 2.62, 0.49], [10.12, 1.63, 4.54], [9.94, 5.73, 6.7], [6.94, 7.92, 1.19], [4.6, 2.73, 6.12], [4.22, 5.96, 8.76], [3.3, 0.03, 1.71], [2.3, 2.08, 10.2], [9.86, 0.34, 10.2]], "Ta": [[7.45, 4.99, 2.9], [1.56, 9.96, 8.92], [1.38, 2.02, 2.54], [0.96, 8.18, 4.96], [4.28, 5.23, 2.5]]}}, "density": {"method": "The volume that VASP's r²SCAN gave after the learned potential's quench.", "known_error": "Against 31 measured amorphous metals it was 3% high on average, and its root-mean-square error in a change was 9%.", "g_per_cm3": 11.0}}